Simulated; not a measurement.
{"material": "amorphous SiO₂/largely crystalline HfO₂ with an oxide layer of Al, at 3.6×10¹⁴ cations/cm²", "family": "thinner and thicker dipole layers between amorphous silica and largely crystalline hafnia", "design": {"dopant": "Al", "codopant": null, "share": 50, "cations": 4}, "added_cations_1e14_per_cm2": {"Al": 3.63}, "method": "Learned potentials made this structure. NEP89 quenched the two films, and PET-MAD relaxed them, and then, with every mass set to 25 u, melted the middle of the stack at 5000 K, held it at 3200 K for 4.5 ps, cooled it to 1400 K in 9 ps and then to 100 K, and relaxed it. r²SCAN at 500 eV (PAW, Γ point, dipole correction) then relaxed it for up to 12 steps, towards 0.12 eV/Å. Atoms tagged 0 stayed where the potentials put them, and those tagged 2 moved as one body. The undoped stacks' and crystalline oxides' values were calculated beforehand in the DFT code, with the same PAW files. A threshold shift is the vacuum step of a blank, which is the same stack with a layer of HfO₂, less this stack's. The blank's layer has as many cations as this one. What HSE06 adds to the blank is taken from a blank with eight. No cell was tested for whether bonds still join the silica to the hafnia.", "check_against_measurements": "At this dose the method failed its check. With La, Al and Y, mean shifts from the blank were 0.165 V off, where predicting no shift gives 0.166, though the three came out in the measured order. From the stack with no layer, which wasn't the check's zero, they were 0.05 V off. The measured values were interpolated or scaled from other doses, and the other elements and quantities are unchecked at this one. Measured with Al alone, in other stacks: +40 mV for each 10¹⁴/cm² (Suarez-Segovia et al., IEEE Electron Device Letters), and +0.12 V for 0.56 nm of its oxide (Zheng et al., IEEE Transactions on Electron Devices, 2022).", "limits": "There is no silicon channel, gate metal or fixed charge, and the layer was put at the interface by hand. The potentials have no explicit long-range electrostatics. PET-MAD's energies favour large dipoles more than r²SCAN's do, so it probably exaggerates differences between layers. The slab's free faces can set its gap. The melt's height is fixed by an assumed volume for each oxide, which the added thickness mostly repeats.", "note": "This is one small glass. Its step scatters from glass to glass by 0.6 to 1.2 V, depending on the layer, so only the mean of many is a prediction. A state's shares are as the DFT code divides it among the atoms, and another division would give other shares.", "zero_of_the_shifts": "The blank only adds HfO₂ to HfO₂, which should shift nothing, yet its vacuum step lies 0.21 ± 0.05 V from that of the stack with no layer, for an unknown cause. So the zero of these shifts is unsure by about that much, and those from the blank were mostly more negative than the measured ones.", "threshold_shift_of_all_cells_V": {"mean": 0.254, "standard_error": 0.081, "cells": 128, "mean_from_the_stack_with_no_layer": 0.468}, "r2SCAN": {"vacuum_step_hafnia_less_silica_eV": -1.887, "slab_gap_eV": 4.186, "highest_filled_state_shares": {"O": 0.95, "Si": 0.01, "Hf": 0.02, "Al": 0.01}, "lowest_empty_state_shares": {"O": 0.39, "Si": 0.0, "Hf": 0.61, "Al": 0.0}, "threshold_shift_V": 0.715, "largest_force_left_eV_per_angstrom": 0.099, "dopants": {"Al": {"effective_coordination_number": 4.08, "oxygen_bond_angstrom": 1.788, "share_of_its_oxygens_on_Si": 0.35, "share_of_its_oxygens_on_Hf": 0.76}}, "Si_O_Si_bridges": 43, "oxygens_on_one_Si": 10, "O_O_bonds": 0}, "structure_from_the_learned_potentials": {"cell_angstrom": [10.5, 10.5, 28.0], "elements": "O Si O Si O O O Si O O Si Si O O Si Si O Si O Si O O O O O O Si O O Si Si O Si O O O O O O O O O Si O Si Si Si Si O O O O O O O O Si Si O O O O Si Si O O Si O O O O Si O O Hf O Hf O O O O O O O Hf Hf O Hf O O O O O O O O O O O Hf O Hf O O O Hf Hf O Hf O Hf O O O O Hf O O O O O Hf Hf Hf O Hf O Hf O O O O O Hf Hf O Hf Hf Hf O Hf O Hf O Al O O O O Al O Al Al O", "tags": "1001101011100111000101100011100111001000000110010111100010001011001111101211211111111112221221112222222121112221222121212221111122212112222111221111111111", "positions_angstrom": [[8.443, 1.456, 11.355], [8.084, 5.656, 6.807], [2.458, 1.23, 8.003], [9.936, 1.309, 11.993], [4.056, 6.128, 10.119], [4.621, 7.228, 5.712], [2.281, 2.866, 10.143], [8.967, 0.831, 7.392], [4.364, 3.751, 11.298], [5.194, 6.276, 12.34], [3.496, 2.349, 11.146], [7.81, 8.662, 7.009], [7.625, 8.585, 8.642], [8.27, 6.844, 10.634], [4.137, 5.349, 11.55], [7.859, 8.354, 10.224], [8.011, 5.58, 8.436], [2.859, 3.557, 5.974], [8.404, 7.239, 6.48], [7.176, 3.624, 13.792], [5.014, 1.647, 7.45], [2.728, 5.392, 12.38], [10.3, 2.841, 12.403], [6.356, 9.006, 6.377], [0.539, 3.223, 8.172], [4.599, 8.04, 8.176], [6.882, 1.807, 11.389], [9.375, 4.504, 10.561], [4.194, 9.292, 11.609], [5.016, 5.669, 6.126], [3.93, 6.607, 8.602], [0.084, 5.477, 12.74], [1.228, 7.378, 9.445], [3.407, 1.658, 12.62], [9.648, 1.973, 6.443], [4.716, 5.544, 7.704], [0.456, 0.62, 10.932], [10.43, 6.488, 9.16], [6.643, 5.344, 6.042], [5.637, 10.237, 8.965], [2.336, 6.854, 8.36], [2.965, 3.714, 7.586], [6.07, 1.26, 8.597], [6.472, 2.743, 12.62], [5.024, 10.245, 10.548], [10.417, 3.417, 6.653], [4.815, 8.59, 6.646], [1.47, 6.396, 12.447], [9.85, 0.458, 8.686], [9.159, 9.264, 10.599], [5.998, 0.464, 11.752], [5.279, 8.798, 13.928], [1.497, 7.166, 11.025], [3.967, 4.629, 5.379], [7.546, 1.38, 7.95], [0.984, 8.976, 9.251], [9.975, 9.898, 14.544], [3.644, 0.997, 6.861], [3.87, 9.921, 6.431], [9.304, 4.615, 6.422], [4.051, 1.072, 10.265], [1.226, 3.705, 5.671], [9.042, 5.814, 9.665], [9.607, 4.298, 12.157], [8.76, 9.914, 6.604], [3.258, 1.998, 5.615], [10.396, 10.032, 9.857], [9.934, 0.249, 13.197], [6.351, 2.216, 9.916], [8.207, 4.544, 12.936], [1.312, 7.347, 13.707], [2.073, 2.758, 8.538], [8.909, 0.172, 15.532], [3.285, 9.158, 20.799], [8.521, 3.962, 16.844], [10.212, 7.466, 16.822], [1.532, 8.044, 21.084], [1.512, 7.91, 19.002], [1.841, 0.472, 17.58], [3.275, 3.102, 16.849], [9.281, 8.417, 14.714], [8.552, 7.85, 18.88], [6.758, 2.539, 16.82], [3.866, 5.573, 16.95], [3.232, 1.681, 18.377], [3.21, 7.056, 18.321], [4.765, 0.308, 17.865], [10.283, 0.131, 22.187], [8.532, 4.229, 22.613], [5.03, 4.228, 22.621], [1.222, 5.231, 15.636], [8.534, 1.423, 22.562], [1.535, 9.483, 22.611], [5.083, 7.544, 18.953], [3.39, 8.541, 16.91], [1.686, 5.464, 18.285], [10.282, 9.158, 20.798], [8.531, 9.48, 22.613], [5.032, 6.671, 22.564], [3.284, 5.378, 22.189], [10.28, 1.381, 20.603], [3.285, 0.128, 22.19], [1.53, 6.672, 22.556], [8.44, 2.289, 18.926], [1.528, 1.424, 22.56], [10.391, 1.466, 18.374], [10.458, 6.498, 18.547], [8.888, 5.269, 18.35], [6.783, 0.129, 22.19], [3.285, 3.909, 20.798], [8.531, 2.793, 21.087], [9.659, 10.184, 18.075], [6.779, 3.91, 20.8], [3.284, 1.382, 20.607], [5.033, 9.479, 22.617], [5.18, 4.025, 16.52], [6.777, 6.632, 20.608], [3.589, 10.442, 15.255], [6.78, 9.16, 20.797], [1.538, 2.574, 19.031], [10.282, 6.631, 20.603], [8.531, 8.044, 21.087], [6.781, 5.378, 22.191], [10.397, 6.511, 14.976], [8.071, 2.66, 14.748], [8.709, 8.977, 16.896], [6.762, 8.027, 16.84], [5.284, 9.555, 16.296], [1.535, 4.23, 22.613], [3.284, 6.632, 20.606], [5.036, 1.422, 22.566], [5.063, 2.676, 18.927], [8.534, 6.67, 22.557], [4.521, 0.181, 13.502], [6.902, 6.734, 18.437], [10.284, 3.907, 20.798], [5.032, 8.041, 21.088], [1.534, 2.793, 21.086], [10.284, 5.378, 22.186], [6.532, 5.024, 17.504], [6.601, 1.387, 18.52], [7.098, 10.493, 17.097], [5.032, 2.791, 21.09], [6.781, 1.384, 20.606], [7.462, 1.219, 15.601], [6.486, 8.615, 11.038], [0.904, 9.799, 15.232], [8.888, 5.29, 15.484], [10.064, 2.757, 16.927], [2.278, 4.63, 16.832], [5.976, 0.6, 14.879], [5.372, 8.004, 12.342], [2.258, 9.85, 16.272], [5.958, 4.218, 14.72]]}, "structure_after_r2SCAN": {"cell_angstrom": [10.5, 10.5, 28.0], "elements": "O Si O Si O O O Si O O Si Si O O Si Si O Si O Si O O O O O O Si O O Si Si O Si O O O O O O O O O Si O Si Si Si Si O O O O O O O O Si Si O O O O Si Si O O Si O O O O Si O O Hf O Hf O O O O O O O Hf Hf O Hf O O O O O O O O O O O Hf O Hf O O O Hf Hf O Hf O Hf O O O O Hf O O O O O Hf Hf Hf O Hf O Hf O O O O O Hf Hf O Hf Hf Hf O Hf O Hf O Al O O O O Al O Al Al O", "tags": "1001101011100111000101100011100111001000000110010111100010001011001111101211211111111112221221112222222121112221222121212221111122212112222111221111111111", "positions_angstrom": [[8.515, 1.511, 11.307], [8.084, 5.656, 6.807], [2.458, 1.23, 8.003], [10.029, 1.395, 11.9], [4.114, 6.178, 10.121], [4.621, 7.228, 5.712], [2.31, 2.915, 10.134], [8.967, 0.831, 7.392], [4.428, 3.808, 11.264], [5.239, 6.338, 12.358], [3.54, 2.424, 11.123], [7.81, 8.662, 7.009], [7.625, 8.585, 8.642], [8.302, 6.852, 10.635], [4.207, 5.402, 11.545], [7.893, 8.366, 10.228], [8.011, 5.58, 8.436], [2.859, 3.557, 5.974], [8.404, 7.239, 6.48], [7.293, 3.72, 13.695], [5.014, 1.647, 7.45], [2.795, 5.42, 12.362], [10.4, 2.915, 12.33], [6.356, 9.006, 6.377], [0.539, 3.223, 8.172], [4.599, 8.04, 8.176], [6.954, 1.862, 11.336], [9.407, 4.491, 10.492], [4.25, 9.354, 11.618], [5.016, 5.669, 6.126], [3.93, 6.607, 8.602], [0.171, 5.545, 12.64], [1.228, 7.384, 9.42], [3.451, 1.745, 12.599], [9.648, 1.973, 6.443], [4.716, 5.544, 7.704], [0.53, 0.677, 10.844], [10.43, 6.488, 9.16], [6.643, 5.344, 6.042], [5.637, 10.237, 8.965], [2.336, 6.854, 8.36], [2.965, 3.714, 7.586], [6.07, 1.26, 8.597], [6.56, 2.831, 12.545], [5.045, 10.309, 10.541], [10.417, 3.417, 6.653], [4.815, 8.59, 6.646], [1.559, 6.444, 12.389], [9.85, 0.458, 8.686], [9.192, 9.282, 10.602], [6.067, 0.524, 11.715], [5.308, 8.881, 13.948], [1.584, 7.198, 10.975], [3.967, 4.629, 5.379], [7.546, 1.38, 7.95], [0.984, 8.976, 9.251], [10.128, 10.021, 14.448], [3.644, 0.997, 6.861], [3.87, 9.921, 6.431], [9.304, 4.615, 6.422], [4.087, 1.132, 10.254], [1.226, 3.705, 5.671], [9.045, 5.822, 9.65], [9.696, 4.361, 12.081], [8.76, 9.914, 6.604], [3.258, 1.998, 5.615], [10.42, 10.046, 9.843], [10.09, 0.336, 13.095], [6.375, 2.253, 9.882], [8.302, 4.651, 12.844], [1.419, 7.434, 13.62], [2.073, 2.758, 8.538], [9.068, 0.322, 15.413], [3.499, 9.401, 20.612], [8.693, 4.087, 16.752], [10.39, 7.632, 16.701], [1.746, 8.287, 20.897], [1.725, 8.095, 18.815], [2.005, 0.625, 17.499], [3.448, 3.253, 16.69], [9.423, 8.554, 14.611], [8.74, 8.053, 18.72], [6.93, 2.662, 16.662], [4.041, 5.726, 16.821], [3.422, 1.85, 18.218], [3.424, 7.209, 18.178], [4.949, 0.482, 17.752], [10.497, 0.374, 22.0], [8.746, 4.471, 22.426], [5.245, 4.471, 22.434], [1.339, 5.401, 15.599], [8.748, 1.665, 22.375], [1.749, 9.725, 22.424], [5.298, 7.756, 18.773], [3.57, 8.695, 16.771], [1.903, 5.61, 18.2], [10.496, 9.401, 20.611], [8.745, 9.723, 22.426], [5.246, 6.914, 22.377], [3.498, 5.621, 22.002], [10.494, 1.624, 20.416], [3.499, 0.37, 22.003], [1.744, 6.915, 22.369], [8.625, 2.545, 18.729], [1.743, 1.667, 22.373], [10.596, 1.67, 18.209], [10.684, 6.646, 18.389], [9.085, 5.46, 18.21], [6.997, 0.372, 22.002], [3.499, 4.151, 20.611], [8.745, 3.036, 20.9], [9.806, 10.41, 17.948], [6.993, 4.152, 20.613], [3.498, 1.624, 20.42], [5.247, 9.722, 22.43], [5.352, 4.165, 16.441], [6.991, 6.875, 20.42], [3.719, 10.649, 15.209], [6.994, 9.403, 20.61], [1.747, 2.8, 18.851], [10.496, 6.873, 20.416], [8.745, 8.287, 20.9], [6.995, 5.62, 22.004], [10.51, 6.641, 14.888], [8.222, 2.752, 14.6], [8.898, 9.143, 16.789], [6.972, 8.156, 16.668], [5.453, 9.659, 16.159], [1.749, 4.473, 22.426], [3.498, 6.874, 20.419], [5.25, 1.665, 22.379], [5.26, 2.893, 18.729], [8.748, 6.912, 22.37], [4.596, 0.287, 13.443], [7.11, 6.898, 18.267], [10.498, 4.149, 20.611], [5.247, 8.284, 20.901], [1.748, 3.035, 20.899], [10.498, 5.621, 21.999], [6.713, 5.156, 17.412], [6.777, 1.544, 18.351], [7.255, 10.619, 16.97], [5.246, 3.034, 20.903], [6.995, 1.626, 20.419], [7.609, 1.333, 15.463], [6.558, 8.642, 11.086], [1.035, 9.926, 15.181], [9.006, 5.415, 15.379], [10.282, 2.94, 16.75], [2.454, 4.775, 16.726], [6.129, 0.688, 14.753], [5.424, 8.068, 12.359], [2.408, 9.994, 16.196], [6.11, 4.337, 14.636]]}, "run_times": ["melt and quench of 2 cells with the learned potential PET-MAD, 64 runs (154 atoms): 1,910 to 7,190 s each on 4 vCPUs (AMD EPYC, Intel Xeon).", "r²SCAN relaxation, 128 runs (154 atoms): 103 to 840 s each on 16 vCPUs (AMD EPYC, Intel Xeon).", "HSE06 single point, 4 runs (154 atoms): 361 to 595 s each on 16 vCPUs (AMD EPYC)."]}